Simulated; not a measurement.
{"formula": "La2Cu4AuSi3", "space_group": "P-4m2", "property": "orbital make-up of the electronic states", "method": {"name": "r²SCAN, with Löwdin's projections of the states", "program": "our DFT code", "known_error": "In our tests on 61 crystals, our DFT code and VASP agreed within 0.05 eV on a centre and 1 point on a share nine times in ten, but another choice of orbitals often changes a share by 10 to 60% of itself, and typically moves a centre by 0.1 eV, or by 0.3 for an early metal's d and 0.7 for a metal's p."}, "notes": ["Our DFT code projects the states on free atoms' orbitals, made orthogonal by Löwdin's method, and our own script averages over energy, so counts and shares are approximate.", "A shell's centre is the mean energy of the middle 80% of its filled states, over all its element's atoms, and its marks are the means around their 10% and 90% points. Its count includes its share of the bonds, so a formally empty shell has one too.", "Energies are from the Fermi level, and states are counted down to −12 eV, or −17 for La 5d and Si 3p. A shell may have gaps between its marks, so its centre is a mean and needn't be a level. Weight in a distant band can pull a mark far out, and the centre too.", "Densities of states are of both spins, and are converged to about 5%, except beside narrow peaks and in dips. Those at the Fermi level are averaged over about 0.1 eV, so beside a steep edge they take in its tail.", "The rest of the states lies in shells that aren't named, such as most elements' outer s, or in no orbital, as between the atoms. Most metals' empty p shells aren't projected on, so their neighbours' counts and shares take in part of that weight.", "The d shell of La is wide enough to take in part of the neighbours' states, so its weight in the filled states and at the Fermi level can be too high.", "The f shell of La is empty in the free atom, so its count is mixed in from other states, and its weight in the filled states and at the Fermi level depends much on the projection.", "These states are calculated without spin–orbit coupling, which would split Au 5d."], "structure": {"cell": {"a": 4.223, "c": 9.904}, "sites": [["La", "2g", 0, 0.5, 0.2418], ["Cu", "1a", 0, 0, 0], ["Cu", "1b", 0.5, 0.5, 0], ["Cu", "2g", 0, 0.5, 0.6378], ["Au", "1c", 0.5, 0.5, 0.5], ["Si", "1d", 0, 0, 0.5], ["Si", "2g", 0, 0.5, 0.8757]], "relaxed_in": "r²SCAN", "starting_structure": "a calculated one from the Alexandria database"}, "values": {"filled_shells": {"La 5d": {"electrons_per_atom": 2.3, "centre_eV": -2.77, "lower_mark_eV": -7.5, "upper_mark_eV": -0.4}, "La 4f": {"electrons_per_atom": 0.2, "centre_eV": -2.05, "lower_mark_eV": -5.4, "upper_mark_eV": -0.3}, "Cu 3d": {"electrons_per_atom": 9.7, "centre_eV": -3.42, "lower_mark_eV": -4.5, "upper_mark_eV": -2.3}, "Au 5d": {"electrons_per_atom": 9.6, "centre_eV": -5.17, "lower_mark_eV": -6.1, "upper_mark_eV": -2.7}, "Si 3p": {"electrons_per_atom": 3.2, "centre_eV": -2.92, "lower_mark_eV": -5.9, "upper_mark_eV": -0.6}}, "states_at_the_fermi_level_per_eV_per_atom": 0.36, "mean_states_per_eV_per_atom_in_ranges_from_the_fermi_level": {"−1.5 to 0 eV": 0.51, "−0.3 to 0 eV": 0.35, "0 to 0.3 eV": 0.45, "0 to 1.5 eV": 0.34}, "shares_at_the_fermi_level_percent": {"La 5d": 32, "Si 3p": 31, "Cu 3d": 12, "La 4f": 4, "Au 5d": 2, "the rest": 18}, "states_at_the_fermi_level_per_eV_per_atom_of_its_element": {"La 5d": 0.58, "La 4f": 0.08, "Cu 3d": 0.11, "Au 5d": 0.085, "Si 3p": 0.37}}, "ground_state": {"method": "r²SCAN", "program": "our DFT code", "energy_above_hull_meV_per_atom": 70, "magnetic_order": "none"}, "notes_on_the_results": {"notes": ["Within 1.5 eV of the Fermi level the density of states, per eV and atom and averaged over about 0.1 eV, is highest (0.65) at −0.95 eV. Within 1.5 eV of the Fermi level it is lowest (0.20) at +1.10 eV."]}, "run_times": {"this_property": ["Our DFT code, r²SCAN single point with density of states (10 atoms, 324 k-points, 1,792-point k-mesh for the density of states): 34 s on 16 vCPUs (AMD EPYC)."]}}